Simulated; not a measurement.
{"formula": "Mg4SnSe6", "space_group": "Cc", "property": "point defect", "of": {"defect": "interstitial H"}, "method": {"name": "DD-RSH-CAM supercell at one k-point, with the atoms held where r²SCAN+rVV10 left them after a search in PBEsol, and corrected for its size", "program": "VASP 6.6.1, with our DFT code for the band gap and the permittivities, and pydefect 0.10.1 for the correction", "known_error": "Hydrogen's levels were 0.13 eV from measured ones on average in eight semiconductors."}, "notes": ["Charges from +1 to −1 were calculated, in a supercell of 66 atoms whose images lie 12.8 Å apart. There, at one mean-value k-point, away from Γ, VASP relaxed eleven defect structures with PBEsol, and then, with r²SCAN+rVV10, the best at each charge that the defect held. A relaxation stops, often at its first step in the second functional, once it is predicted to gain under 4 meV more in the first or 8 meV in the second, and that gain is counted. One that runs out of steps may have up to 50 meV left. The size correction (after Kumagai and Oba) uses a static permittivity of 9.3 to 11.1 by axis.", "VASP then ran DD-RSH-CAM on four of the defect's structures and on the perfect cell, with the atoms held. Those are the states that were stable in r²SCAN or might become so, and the hybrid hasn't tested any other charge. The valence-band top is the perfect cell's highest level, moved by r²SCAN's step from its k-point to the true top, and the gap of 3.3 eV is DD-RSH-CAM's by our DFT code. These values leave out spin–orbit coupling, which narrows the ground state's gap by 0.07 eV. DD-RSH-CAM's share of exact exchange falls from 100% at short range to 18% at long range, which is the inverse of the crystal's electronic permittivity, and is half way between at 0.4 Å.", "Only its likeliest places were calculated, so a lower one may have been missed. Only the nearest neighbours are listed, so longer bonds may be left out.", "The remaining notes are on the crystal's structure and ground state.", "The gap in r²SCAN+rVV10 is typically 20 to 30% too narrow, by our tests."], "structure": {"cell": {"a": 12.886, "b": 7.339, "c": 13.01, "beta": 108.16}, "sites": [["Mg", "4a", 0, 0.1007, 0], ["Mg", "4a", 0.1253, 0.1031, 0.7897], ["Mg", "4a", 0.152, 0.3814, 0.4848], ["Mg", "4a", 0.3499, 0.1494, 0.1223], ["Sn", "4a", 0.4153, 0.2772, 0.7435], ["Se", "4a", 0.0331, 0.2228, 0.5891], ["Se", "4a", 0.1172, 0.2661, 0.2883], ["Se", "4a", 0.1707, 0.266, 0.9825], ["Se", "4a", 0.3288, 0.0164, 0.8035], ["Se", "4a", 0.345, 0.2156, 0.5418], ["Se", "4a", 0.3928, 0.4018, 0.2919]], "relaxed_in": "r²SCAN+rVV10", "starting_structure": "a calculated one from the Alexandria database"}, "values": {"host_band_gap_eV": 3.32, "stable_charges": [1, -1], "transition_levels": [{"charges": "+1/-1", "above_valence_band_eV": 2.28, "below_conduction_band_eV": 1.04}]}, "ground_state": {"method": "r²SCAN+rVV10", "program": "our DFT code", "energy_above_hull_meV_per_atom": 100, "magnetic_order": "none"}, "notes_on_the_results": {"notes": ["As the Fermi level rises through the gap, the defect's charge goes from +1 to −1. (+1/−1) lies 2.28 eV above the valence-band top and 1.04 eV below the conduction-band bottom. It takes more than one electron at once (negative U), and there the charge 0 lies 0.45 eV higher.", "Counting from the valence-band top, the study from r²SCAN+rVV10's energies, in HSE06's gap of 2.7 eV, has (+1/−1) at 1.79 eV. That puts (+1/−1) 0.89 eV below HSE06's conduction-band bottom.", "At a charge of +1, it has 1 Se at 1.49 Å. At a charge of −1, it has 1 Sn at 1.81 Å and 1 Mg at 1.99 Å."]}, "run_times": {"this_property": ["Our DFT code, r²SCAN DFPT permittivity and Born charges with their ground state (22 atoms, 30 k-points, further k-points of its own for the field's response): 2.6 min on 16 vCPUs (Intel Xeon).", "Our DFT code, RPA@r²SCAN dielectric matrix at one q-point with its ground state (22 atoms, 3 k-points, 2,438 empty bands, 100 eV screening cutoff): 3.7 min on 16 vCPUs (Intel Xeon).", "Our DFT code, DD-RSH-CAM single point (22 atoms, 18 k-points): 3.2 min on 32 vCPUs (Intel Xeon).", "Our DFT code, DD-RSH-CAM's screened stand-in single point with band energies (22 atoms, 18 k-points, bands at 1 k-point): 4.8 min on 32 vCPUs (Intel Xeon).", "Our DFT code, r²SCAN single point (22 atoms, 18 k-points): 14 s on 4 vCPUs (AMD EPYC).", "Our DFT code, r²SCAN single point (22 atoms, 64 k-points): 22 s on 16 vCPUs (Intel Xeon).", "Our DFT code, r²SCAN single point with band energies, 4 runs (22 atoms): from 17 s (32 k-points, bands at 4 k-points) to 44 s (18 k-points, bands at 61 k-points) on 16 vCPUs (Intel Xeon), summing to 1.9 min.", "Our DFT code, HSE06 single point with band energies (22 atoms, 18 k-points, bands at 1 k-point): 2.5 min on 32 vCPUs (Intel Xeon).", "Our DFT code, r²SCAN DFPT Γ-point phonons, permittivity and Born charges with their ground state (22 atoms, 30 k-points, further k-points of its own for the field's response): 5.4 min on 16 vCPUs (Intel Xeon).", "pydefect, finite-size charge corrections, 17 runs: 2 to 3 s each on 4 vCPUs (Intel Xeon), summing to 41 s.", "Its runs, timed or not, include those on the perfect crystal, and the semilocal search for the defect's structures."]}}